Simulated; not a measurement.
{"formula": "Al2W3O12", "space_group": "Pbcn", "property": "the electronic and static permittivities, Born charges and optical vibrations at Γ", "method": {"name": "the dielectric response, starting from the crystal as relaxed in r²SCAN", "program": "our DFT code", "run_in": "r²SCAN", "as_run": ["Our DFT code calculated the response to a field and the vibrations at Γ by perturbation theory in r²SCAN, for the relaxed crystal."], "by_quantity": ["birefringence: r²SCAN, of the electrons alone, at long wavelengths; in size", "refractive index: r²SCAN, of the electrons alone, at long wavelengths"], "in_general": "Perturbation theory gives the electronic permittivity and, except in most magnets, the Born charges. Where it can't take the ground state's functional, another stands in. Harmonic vibrations give the ions' part. Against measurements, r²SCAN's electronic permittivity was typically 5% off (HSE06's 2%), at worst 31% high or 66% low, and the top frequency 3%. Across 120 crystals, r²SCAN's static permittivity was typically 4% off below 20, and 21% above. Our DFT code gives the electrons' response and force constants. A repeat uses VASP. Our own scripts take slopes where runs give only forces or Berry phases, impose symmetry and sum rules, find the modes, and apply Gonze and Lee's formulas."}, "notes": ["Our DFT code calculated the response to a field and the vibrations at Γ by perturbation theory in r²SCAN, for the relaxed crystal."], "structure": {"cell": {"a": 12.607, "b": 9.075, "c": 9.159}, "sites": [["Al", "8d", 0.1195, 0.2503, 0.0346], ["W", "4c", 0, 0.524, 0.25], ["W", "8d", 0.1448, 0.103, 0.3805], ["O", "8d", 0.0209, 0.1815, 0.4263], ["O", "8d", 0.0642, 0.3651, 0.8817], ["O", "8d", 0.0961, 0.4099, 0.165], ["O", "8d", 0.1394, 0.0902, 0.9076], ["O", "8d", 0.1703, 0.1369, 0.193], ["O", "8d", 0.2444, 0.1818, 0.4922]], "relaxed_in": "r²SCAN", "starting_structure": "a calculated one from the Materials Project"}, "values": {"electronic_permittivity": 2.86, "static_permittivity": 5.8, "refractive_index": 1.691, "birefringence": 0.018, "lowest_optical_vibration_at_Γ_in_cm⁻¹": 24, "highest_vibration_at_Γ_without_the_longitudinal_shift_in_cm⁻¹": 1059, "highest_vibration_at_Γ_with_the_longitudinal_shift_in_cm⁻¹": 1059}, "notes_on_the_results": {"notes": ["Electronic permittivity ε∞, with the ions held: 2.83 along a, 2.89 along b and 2.87 along c, with a mean of 2.86. Well below the gap and above the vibrations, the mean gives a refractive index of 1.691, and the birefringence is 0.018.", "Born charges in e, as means over directions, with their range over an element's sites: Al +4.26, W +3.70 to +3.80, O −1.76 to −1.59.", "Static permittivity, with the ions free and the cell held: 5.64 along a, 5.96 along b and 5.93 along c, with a mean of 5.84. Of the 2.98 that the ions add to the mean, 0.43 comes from the vibration at 434 cm⁻¹ (kinetic energy 70% Al and 28% O), 0.36 from that at 434 cm⁻¹ (68% Al and 28% O) and 0.27 from that at 427 cm⁻¹ (64% Al and 31% O). The lowest vibration that adds 0.1 or more is at 356 cm⁻¹ (85% O and 10% W), and adds 0.18. The polar vibrations' mean frequency, weighted by what each adds and taken over inverse squares, is 400 cm⁻¹. That leaves out those under 130 cm⁻¹, which together add only 0.10.", "Optical vibrations at Γ, without the longitudinal shift, run from 24 to 1059 cm⁻¹, and number 201. The lowest one's kinetic energy is 84% O and 15% W, and the highest one's 100% O. With the field that a long polar wave brings, the highest frequency in any direction is 1059 cm⁻¹."]}, "run_times": {"this_calculation": ["Our DFT code, r²SCAN DFPT Γ-point phonons, permittivity and Born charges with their ground state (68 atoms, 8 k-points, further k-points of its own for the field's response): 5.6 min on 16 vCPUs (AMD EPYC)."]}}